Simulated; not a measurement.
{"formula": "CsDy(C2O4)(SO4)·H2O", "space_group": "P2_1/c", "property": "orbital make-up of the electronic states", "method": {"name": "r²SCAN+rVV10, with Löwdin's projections of the states", "program": "our DFT code", "known_error": "In our tests on 61 crystals, our DFT code and VASP agreed within 0.05 eV on a centre and 1 point on a share nine times in ten, but another choice of orbitals often changes a share by 10 to 60% of itself, and typically moves a centre by 0.1 eV, or by 0.3 for an early metal's d and 0.7 for a metal's p."}, "notes": ["Our DFT code projects the states on free atoms' orbitals, made orthogonal by Löwdin's method, and our own script averages over energy, so counts and shares are approximate.", "A shell's centre is the mean energy of the middle 80% of its filled states, over all its element's atoms, and its marks are the means around their 10% and 90% points. Its count includes its share of the bonds, so a formally empty shell has one too.", "Energies are from the valence-band top, and states are counted down to −12 eV, or −17 for Cs 5p. A shell may have gaps between its marks, so its centre is a mean and needn't be a level. Weight in a distant band can pull a mark far out, and the centre too.", "The shares of the highest filled and the lowest empty state are means over any states that are degenerate with them. Those within 0.3 eV can differ, since a flatter band nearby can outweigh that state.", "The rest of the states lies in shells that aren't named, such as most elements' outer s, or in no orbital, as between the atoms. Most metals' empty p shells aren't projected on, so their neighbours' counts and shares take in part of that weight.", "The empty d shell of Cs isn't projected on, so the other atoms' shares take in part of that weight.", "The d shell of Dy is wide enough to take in part of the neighbours' states, so its weight in the filled states can be too high.", "These states are calculated without spin–orbit coupling, which would split Cs 5p.", "The remaining notes are on the crystal's structure and ground state.", "Dy is calculated as trivalent, with its 4f electrons held in the core, so their moment and levels are left out. Its PAW file is pslibrary's, regenerated with an added f projector that was set by agreement with VASP.", "The gap in r²SCAN+rVV10 is usually too narrow, but the 4f levels that are left out, above all Pr's and Tb's, can really lie inside a wide gap, and make the real one narrower still."], "caution": "Some of these results are doubtful; see the notes after them.", "structure": {"cell": {"a": 8.047, "b": 11.855, "c": 9.158, "beta": 107.4}, "sites": [["Cs", "4e", 0.0651, 0.1821, 0.0908], ["Dy", "4e", 0.3654, 0.594, 0.1723], ["H", "4e", 0.3294, 0.1346, 0.4333], ["H", "4e", 0.4234, 0.2501, 0.4435], ["C", "4e", 0.0409, 0.0481, 0.4663], ["C", "4e", 0.4291, 0.0459, 0.9785], ["S", "4e", 0.2883, 0.6195, 0.7825], ["O", "4e", 0.0594, 0.6105, 0.1312], ["O", "4e", 0.1377, 0.558, 0.6883], ["O", "4e", 0.2035, 0.0579, 0.519], ["O", "4e", 0.255, 0.6632, 0.9233], ["O", "4e", 0.3114, 0.0349, 0.855], ["O", "4e", 0.3286, 0.7165, 0.6968], ["O", "4e", 0.3929, 0.1826, 0.3801], ["O", "4e", 0.446, 0.1257, 0.0737], ["O", "4e", 0.4434, 0.5448, 0.8299]], "relaxed_in": "r²SCAN+rVV10", "starting_structure": "a measured one from the Crystallography Open Database"}, "values": {"filled_shells": {"Cs 5p": {"electrons_per_atom": 6.0, "centre_eV": -5.54, "lower_mark_eV": -6.3, "upper_mark_eV": -4.3}, "Dy 5d": {"electrons_per_atom": 1.2, "centre_eV": -4.15, "lower_mark_eV": -7.7, "upper_mark_eV": -1.0}, "H 1s": {"electrons_per_atom": 0.4, "centre_eV": -6.83, "lower_mark_eV": -7.8, "upper_mark_eV": -4.0}, "C 2p": {"electrons_per_atom": 1.9, "centre_eV": -6.32, "lower_mark_eV": -10.6, "upper_mark_eV": -2.6}, "S 3p": {"electrons_per_atom": 1.2, "centre_eV": -5.91, "lower_mark_eV": -6.6, "upper_mark_eV": -3.6}, "O 2p": {"electrons_per_atom": 4.8, "centre_eV": -3.0, "lower_mark_eV": -6.9, "upper_mark_eV": -0.3}}, "shares_within_0.3_eV_of_the_valence_band_top_percent": {"O 2p": 94, "C 2p": 2, "Dy 5d": 1, "the rest": 3}, "shares_within_0.3_eV_of_the_conduction_band_bottom_percent": {"C 2p": 47, "O 2p": 45, "Dy 5d": 3, "the rest": 4}, "shares_of_the_highest_filled_state_percent": {"O 2p": 97, "C 2p": 1, "the rest": 2}, "shares_of_the_lowest_empty_state_percent": {"C 2p": 48, "O 2p": 45, "Dy 5d": 2, "the rest": 5}}, "ground_state": {"method": "r²SCAN+rVV10", "program": "our DFT code", "energy_above_hull_meV_per_atom": 11, "magnetic_order_without_4f_moments": "none"}, "notes_on_the_results": {"notes": ["What a shell has below the lowest energy that is counted, as in the 2s bands of N, O and F, is left out, so its count can be short. That limit may run through a band here, so the marks and centres of C 2p may depend on it.", "The highest energy at which Cs 5p holds most of the states is −5.37 eV, with no empty range between that and the next filled states."]}, "run_times": {"this_property": ["Our DFT code, r²SCAN+rVV10 single point with density of states (64 atoms, 36 k-points, 280-point k-mesh for the density of states): 8.4 min on 16 vCPUs (Intel Xeon)."]}}